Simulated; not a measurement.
{"series": "K on Mo's site in different crystals", "what_changes": "the host, in order of its band gap", "about": "These values are gathered from the members' own records, and the series may have further members that aren't given here. A pair of members is compared in the methods that have both. The methods disagree on it if two put it in opposite orders, each by more than any stated margin, and it's otherwise too close to tell if one is within that margin. Signs are counted likewise. A percentage is null where the mean size is within the margin. Agreement between methods doesn't show that they're right.", "quantities": [{"quantity": "the acceptor level, at which it turns negative, in eV above the valence-band top", "methods_and_checks": ["Each member is one guest atom in a supercell at one k-point, corrected for the cell's size, and usually by a larger cell in r²SCAN, which in narrow gaps has four. With VASP its structures were searched for in PBEsol and relaxed in r²SCAN, with rVV10 where that is named. The hybrids HSE06 and DD-RSH-CAM, in our DFT code, start mainly from those and from each other's, and r²SCAN's levels are set against HSE06's band edges, so the three aren't independent. Spin–orbit coupling is left out. Where an element has several sites, members may be on different ones. A value that isn't settled is left out, and the members' own records have further doubts. On 104 measured levels r²SCAN was 14% of the gap off on average, which passed our mark. It missed on 3d metals on a site and in Ge. On 105 measured levels HSE06 was 13% of the gap off on average, which passed our mark. It missed on 3d metals on a site, on interstitials and in Ge. On 98 measured levels DD-RSH-CAM was 16% of the gap off on average, which passed our mark. It missed on 3d metals on a site, on interstitials, in Ge, on single acceptors, on interstitial hydrogen and on 3d metals. The tests of the method as it's run here weren't blind: the calculation, and our rules for which values count, were refined after results on those cases had been seen, though nothing was fitted to them. In earlier blind tests against measurement, all three passed our mark on hydrogen and missed it on single donors, and r²SCAN passed it on 3d metals and missed it on single acceptors. A level in the gap is never negative, so the tally of signs says nothing here."], "members": [{"member": "MoTe2 (P6_3/mmc)", "note": "It isn't settled in DD-RSH-CAM.", "r²SCAN+rVV10": 0.34, "HSE06": 0.17}, {"member": "MoSe2 (P6_3/mmc)", "note": "None is counted, though there may be one, in r²SCAN+rVV10. It isn't settled in HSE06 and DD-RSH-CAM. At a charge of +1 the larger supercell gave no usable energy for its lowest state."}, {"member": "MoS2 (P6_3/mmc)", "r²SCAN+rVV10": 0.34, "HSE06": 0.2, "DD-RSH-CAM": 0.25}], "agreement": {"margin": 0.05, "all methods": {"on_each_member's_sign": {"agree": 2, "disagree": 0}, "on_each_pair's_order": {"agree": 0, "disagree": 0, "too_close_to_tell": 1}}, "HSE06 against r²SCAN+rVV10": {"on_each_member's_sign": {"agree": 2, "disagree": 0}, "on_each_pair's_order": {"agree": 0, "disagree": 0, "too_close_to_tell": 1}, "mean_difference": -0.155, "mean_absolute_difference_as_percent_of_the_mean_size": 45.6, "mean_absolute_difference_in_changes_between_members_as_percent_of_their_mean_size": null}}}, {"quantity": "formation energy from the elements at 0 K, with the Fermi level in mid-gap, in eV", "methods_and_checks": ["The guest comes from its element at 0 K, and any atom that it replaces returns to its own, so no compound limits their chemical potentials. The Fermi level is in the middle of HSE06's gap, and each method has its own lowest charge there. The elements have r²SCAN's structures and magnetic orders in each method, but for weak moments and moves worth under 0.05 eV, and any change that r²SCAN found in a larger supercell is added in each. Unless it's noted otherwise, the r²SCAN and rev-vdW-DF2 values are VASP's, shifted by our DFT code's difference from it on single points in r²SCAN. The HSE06 value comes from the same code and supercells as its levels, with no dispersion forces. The rev-vdW-DF2 value comes from single points in VASP on r²SCAN's structures and spins, at each charge within 0.5 eV of the lowest in r²SCAN. HSE06's and rev-vdW-DF2's formation energies haven't been checked against measurements."], "members": [{"member": "MoTe2 (P6_3/mmc)", "note": "The charge in mid-gap is −1 in r²SCAN+rVV10, −2 in HSE06, −1 in rev-vdW-DF2. HSE06's value rests on elemental Mo, and a hybrid is poorly suited to a metal with partly filled d bands.", "r²SCAN+rVV10": 3.83, "HSE06": 4.19, "rev-vdW-DF2": 3.6}, {"member": "MoSe2 (P6_3/mmc)", "note": "At a charge of +1 the larger supercell gave no usable energy for its lowest state.", "r²SCAN+rVV10": 5.46, "rev-vdW-DF2": 5.3}, {"member": "MoS2 (P6_3/mmc)", "note": "HSE06's value rests on elemental Mo, and a hybrid is poorly suited to a metal with partly filled d bands.", "r²SCAN+rVV10": 6.81, "HSE06": 7.4, "rev-vdW-DF2": 6.49}, {"member": "MoS2 (R3m)", "note": "HSE06's value rests on elemental Mo, and a hybrid is poorly suited to a metal with partly filled d bands.", "r²SCAN+rVV10": 7.01, "HSE06": 7.49, "rev-vdW-DF2": 6.74}], "agreement": {"margin": 0.1, "all methods": {"on_each_member's_sign": {"agree": 4, "disagree": 0}, "on_each_pair's_order": {"agree": 5, "disagree": 0, "too_close_to_tell": 1}}, "rev-vdW-DF2 against r²SCAN+rVV10": {"on_each_member's_sign": {"agree": 4, "disagree": 0}, "on_each_pair's_order": {"agree": 6, "disagree": 0}, "mean_difference": -0.245, "mean_absolute_difference_as_percent_of_the_mean_size": 4.2, "mean_absolute_difference_in_changes_between_members_as_percent_of_their_mean_size": 4.8}, "HSE06 against r²SCAN+rVV10": {"on_each_member's_sign": {"agree": 3, "disagree": 0}, "on_each_pair's_order": {"agree": 2, "disagree": 0, "too_close_to_tell": 1}, "mean_difference": 0.477, "mean_absolute_difference_as_percent_of_the_mean_size": 8.1, "mean_absolute_difference_in_changes_between_members_as_percent_of_their_mean_size": 7.2}}}]}